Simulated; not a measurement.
{"formula": "CuNiF5", "space_group": "Immm", "property": "relaxed structure and formation energy", "method": {"name": "r²SCAN+U (U = 2.4 eV on Ni)", "program": "dft", "known_error": "On oxides and halides with a U in our tests, it missed measured formation enthalpies by 0.03 eV per atom and volumes by 1% on average. Its competing phases and elements may have used any of our builds. Put on one zero, their energies agreed within 0.13 meV per atom in nine of ten, but about one magnetic run in fifty ended in another state."}, "notes": ["A learned potential took the relaxation's first steps, and DFT finished it. No distortion of lower symmetry was looked for, except any that an order of spins or orbitals brings, so the crystal may be unstable against one.", "The hull is built from a list of measured and predicted phases of these elements, in the same method. Most of those were relaxed by a learned potential and then loosely by DFT, which in a few left the potential's cell as it was.", "The energies of the metals with a U, and of O₂, F₂ and Cl₂, each have a shift that is fitted to measured formation enthalpies.", "In our tests on fluorides of Cr and Co, the method favoured the metal's higher valence by about 0.2 eV per metal atom, which bears on the energy above the hull.", "A label such as F1 counts that element's sites, in the structure's order.", "The formation energy is relative to fcc Cu, Ni's fitted energy and F₂'s fitted energy.", "Our list of phases has no other structure of this formula, so none was compared.", "Its gap is called direct or indirect in the zone of the magnetic cell, which is twice as large as the crystal's primitive cell and folds its bands.", "r²SCAN+U can choose the wrong magnetic order, or give one to a crystal that really has none."], "caution": "Some of these results are doubtful; see the notes after them.", "values": {"formation_energy_eV_per_atom": -1.87, "energy_above_hull_meV_per_atom": 78, "band_gap_eV": 1.48, "gap_is_direct": true, "least_direct_gap_eV": 1.48, "density_g_per_cm3": 4.31, "volume_Å3_per_atom": 11.97, "magnetic_order": "antiferromagnetic", "kind_of_order_is_decided_in_this_method": true, "net_moment_μB_per_formula_unit": 0.0, "dimensions_of_bonding": 3, "is_polar": false, "nearest_neighbours_Å": {"Cu–F": 1.8, "Ni–F": 1.89}, "neighbours": {"Cu": "6 F (2 at 1.80, 2 at 1.88 and 2 at 1.90 Å) [CuF₆ octahedron]", "Ni": "6 F (2 at 1.89 and 4 at 2.16 Å, the nearest two 180° apart)", "F1": "2 Cu at 1.80 Å (180° apart)", "F2": "1 Cu at 1.90 Å and 2 Ni at 2.16 Å", "F3": "1 Cu at 1.88 Å and 1 Ni at 1.89 Å (Cu–F–Ni 180°)"}, "shortest_distances_of_other_pairs_Å": {"Cu–Ni": 3.57, "Cu–Cu": 3.61, "Ni–Ni": 3.61}, "lowest_mixture_of_other_formulas": [{"formula": "CuF3", "space_group": "R-3c", "share_of_atoms": 0.571, "formation_energy_eV_per_atom": -1.678, "structure_is_from": "our own calculations"}, {"formula": "NiF2", "space_group": "P4_2/mnm", "share_of_atoms": 0.429, "formation_energy_eV_per_atom": -2.309, "structure_is_from": "the Materials Project"}], "energy_above_that_mixture_meV_per_atom": 78}, "structure": {"cell": {"a": 3.607, "b": 6.17, "c": 7.53}, "sites": [["Cu", "2a", 0, 0, 0], ["Ni", "2c", 0.5, 0.5, 0], ["F", "2b", 0, 0.5, 0.5], ["F", "4g", 0, 0.3079, 0], ["F", "4i", 0, 0, 0.2492]], "relaxed_in": "r²SCAN+U (U = 2.4 eV on Ni)", "before_relaxation": {"source": "a calculated one from the Alexandria database", "space_group": "Immm", "cell": {"a": 3.666, "b": 6.302, "c": 7.623}, "sites": [["Cu", "2a", 0, 0, 0], ["Ni", "2c", 0.5, 0.5, 0], ["F", "2b", 0, 0.5, 0.5], ["F", "4g", 0, 0.3104, 0], ["F", "4i", 0, 0, 0.2471]]}}, "notes_on_the_results": {"notes": ["Through its 6 F, Cu shares corners with 2 Cu (Cu–F–Cu 180°) and 6 Ni. Through its 6 F, Ni shares edges with 2 Ni, and corners with 6 Cu.", "In its magnetic order, a distortion strains the crystal by up to 0.3% and shifts atoms by up to 0.02 Å, which is averaged out in the structure that is given. Before that averaging, Ni has 6 F (2 at 1.89, 2 at 2.14 and 2 at 2.18 Å).", "Occupations of the d shells' natural orbitals, out of 1 for each spin, with U = 2.4 eV on Ni: Ni, majority 1.00 × 3, 0.99, 0.96 and minority 1.00 × 2, 0.99, 0.12, 0.07.", "The crystal has moments on Cu, which has no U, and in our tests on such compounds the gap in r²SCAN+U was typically a third of HSE06's."]}, "run_times": {"relaxation_and_ground_state": ["The learned potential PET-OMat, first guess at the structure, which DFT may not use (7 atoms): 9 s on 4 vCPUs (AMD EPYC).", "r²SCAN+U single point, 8 runs: from 10 s (7 atoms, 144 k-points, spin-polarised) to 18 s (14 atoms, 180 k-points, spin-polarised, light settings) on 4 vCPUs (AMD EPYC), summing to 1.7 min.", "r²SCAN+U single point, 9 runs (spin-polarised): from 7 s (14 atoms, 180 k-points, light settings) to 20 s (28 atoms, 96 k-points, light settings) on 16 vCPUs (AMD EPYC), summing to 1.8 min.", "r²SCAN+U search for the lowest filling of the orbitals (7 atoms, 32 k-points, spin-polarised, light settings): 40 s on 4 vCPUs (AMD EPYC).", "r²SCAN+U relaxation, 3 runs (spin-polarised): from 11 s (14 atoms, 63 k-points, 6 steps) to 20 s (7 atoms, 1,152 k-points, 5 steps) on 16 vCPUs (AMD EPYC), summing to 43 s.", "r²SCAN+U single point with band energies, 2 runs (14 atoms, 243 k-points, spin-polarised): 17 s (bands at 108 k-points) and 17 s (bands at 20 k-points) on 16 vCPUs (AMD EPYC).", "Together these used 60 vCPU-minutes."]}}